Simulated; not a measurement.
{"formula": "SrAu2Sn2", "space_group": "I4/mmm", "property": "Mössbauer parameters", "of": {"nucleus": "197Au"}, "method": {"name": "r²SCAN", "program": "dft", "known_error": "Those of linear gold(I) were 11 to 38% too small, and those of square-planar gold(III) up to 1.9 mm/s off, most of all where the measured one is near zero."}, "notes": ["Spin–orbit coupling is left out, which can move the gradients at and beside Au and Sn. In our tests it moved some heavy elements' by next to nothing, and Bi's in Bi₂Se₃ by over half.", "The line was fitted to shifts from −1.47 to +2.45 mm/s, so one outside that range may be further off."], "caution": "The crystal's structure or ground state is in some doubt; see the notes after the results.", "structure": {"cell": {"a": 4.613, "c": 11.92}, "sites": [["Sr", "2a", 0, 0, 0], ["Au", "4e", 0, 0, 0.3859], ["Sn", "4d", 0, 0.5, 0.25]], "relaxed_in": "r²SCAN", "starting_structure": "a calculated one from the Alexandria database"}, "values": {"sites": {"Au": {"isomer_shift_mm_per_s": null, "quadrupole_splitting_mm_per_s": -1.28, "Vzz_1e21_V_per_m2": -12.0, "asymmetry": 0, "Vzz_axis": "along c (towards a neighbouring Au)"}}}, "ground_state": {"method": "r²SCAN", "program": "dft", "energy_above_hull_meV_per_atom": 48, "magnetic_order": "none"}, "notes_on_the_results": {"notes": ["The parameters are for atoms at rest. Velocities are for the γ ray of 77.3 keV. The splitting has the sign of eQVzz, for the ground level's tabulated quadrupole moment Q of +547 mb (Stone, IAEA, INDC(NDS)-0833, 2021).", "At Au the isomer shift comes out as +3.42 mm/s.", "By Löwdin's projections in the DFT code, Au's d orbitals hold 9.64 electrons, and dxy + dx²−y² − (dxz + dyz)/2 − dz² is −0.03, with z along the axis of Vzz. These counts move charge from anions to cations, so they compare only between sites with like neighbours, and to about 0.03 electron. A positive imbalance makes Vzz more positive, but uneven p orbitals, which aren't counted, often outweigh it.", "The isomer shift is against a source in Pt, from the density at the nucleus by a straight line that is fitted to the measured shifts of 12 sites. It misses those by nearly a fifth of their range, so the shift isn't given as a value.", "The remaining notes are on the crystal's structure and ground state.", "The crystal lies 48 meV per atom above another structure of this formula, one from the Materials Project in space group P4/nmm."]}, "run_times": {"this_property": ["r²SCAN single point with electric field gradients (5 atoms, 3,087 k-points): 86 s on 4 vCPUs (Intel Xeon).", "r²SCAN single point with electric field gradients on a coarser k-mesh as a check (5 atoms, 1,600 k-points): 31 s on 4 vCPUs (Intel Xeon).", "r²SCAN single point (5 atoms, 800 k-points): 31 s on 4 vCPUs (Intel Xeon).", "Together these used 9.9 vCPU-minutes."]}}